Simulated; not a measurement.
{"formula": "HgZnS2", "space_group": "P-4m2", "property": "point defect", "of": {"defect": "F on S's site"}, "method": {"name": "r²SCAN supercell at one k-point, searched from several starting structures in PBEsol, corrected for its size, and set against HSE06's band edges", "program": "VASP 6.6.1, with our DFT code for the band edges and the permittivity, and pydefect 0.10.1 for the correction"}, "notes": ["Charges from +1 to −1 were calculated, in a supercell of 48 atoms whose images lie 10.6 Å apart. There, at one mean-value k-point, away from Γ, VASP relaxed twelve defect structures with PBEsol, and then, with r²SCAN, the best at each charge that the defect held. A relaxation stops, often at its first step in the second functional, once it is predicted to gain under 4 meV more in the first or 8 meV in the second, and that gain is counted. One that runs out of steps may have up to 50 meV left. The size correction (after Kumagai and Oba) uses a static permittivity of 11.9 to 17.4 by axis.", "Only the nearest neighbours are listed, so longer bonds may be left out."], "caution": "Some of these results are doubtful; see the notes after them.", "values": {"host_band_gap_eV": 1.54, "stable_charges": [1, -1], "transition_levels": [{"charges": "+1/-1", "above_valence_band_eV": 1.17, "below_conduction_band_eV": 0.37}], "formation_energy_with_fermi_level_at_valence_band_top_eV": {"+1": -0.18, "-1": 2.16}, "formation_energy_with_fermi_level_in_mid_gap_eV": 0.59, "growth_for_these_energies": {"favours_the_defect": "most", "chemical_potentials_from_elements_at_0_K_eV": {"F": -3.15, "S": -0.48}, "in_equilibrium_with": ["the phases into which the crystal would decompose, in its place", "elemental Hg", "solid HgS from the Materials Project", "solid ZnS from the Materials Project", "solid ZnF₂ from the Materials Project"]}}, "structure": {"cell": {"a": 3.963, "c": 5.744}, "sites": [["Hg", "1a", 0, 0, 0], ["Zn", "1c", 0.5, 0.5, 0.5], ["S", "2g", 0, 0.5, 0.28]], "relaxed_in": "r²SCAN", "starting_structure": "a calculated one from the Open Quantum Materials Database"}, "ground_state": {"method": "r²SCAN", "program": "our DFT code", "energy_above_hull_meV_per_atom": 34, "magnetic_order": "none"}, "notes_on_the_results": {"notes": ["Aligned by the mean electrostatic potential, HSE06's valence-band top lies 0.38 eV below r²SCAN's, and its conduction-band bottom 0.24 eV above r²SCAN's, whose gap is 0.92 eV with the supercell's settings. These values leave out spin–orbit coupling, which narrows the ground state's gap by 0.02 eV. Unless it is said below, a deep level stays put while those edges move, so its depth changes by that edge's shift.", "The level (+1/−1) takes more than one electron at once (negative U), and there the charge 0 lies 0.36 eV higher by a hydrogen-like estimate.", "At a charge of +1, it has 2 Zn at 2.02 Å, where S had 2 Zn at 2.35 Å and 2 Hg at 2.55 Å (of which 2 Hg are now 3.41 Å away), and lies 0.5 Å off the site. At a charge of −1, it has 2 Zn at 2.01 Å, where S had 2 Zn at 2.35 Å and 2 Hg at 2.55 Å (of which 2 Hg are now 2.95 Å away), and lies 1.2 Å off the site.", "These energies put the crystal 34 meV per atom above its competing phases of other formulas, so it is taken as level with them, which narrows the chemical potentials' range or fixes them.", "F₂ is taken as no richer than at 1000 K and 1 bar, and all else is at 0 K. With the Fermi level less than 0.18 eV above the valence-band top its energy is below zero, so it would form until it had pushed the Fermi level back.", "The remaining notes are on the crystal's structure and ground state.", "Learned potentials relaxed some other structures of this formula and put them higher, and DFT didn't calculate them, so one may still be lower.", "Without spin–orbit coupling, a narrow gap in r²SCAN of a compound of Sb, Te, Hg or Tl can be too wide as well as too narrow."], "on_the_method": {"known_error": "Twenty donors' levels were 0.15 eV from measured ones on average, but the seven deeper than 0.1 eV were 0.4 off and the worst 1.4; formation energies were 0.5 eV off for Schottky and Frenkel pairs, nearly all in halides, and a like calculation of neutral oxygen vacancies was 0.8 eV off."}}, "run_times": {"this_property": ["Our DFT code, r²SCAN single point (4 atoms, 96 k-points): 6 s on 4 vCPUs (AMD EPYC).", "Our DFT code, HSE06 single point with band energies (4 atoms, 245 k-points, bands at 2 k-points): 23 s on 16 vCPUs (AMD EPYC).", "Our DFT code, r²SCAN single point with band energies (4 atoms, 216 k-points, bands at 4 k-points): 6 s on 4 vCPUs (AMD EPYC).", "Our DFT code, r²SCAN DFPT Γ-point phonons, permittivity and Born charges with their ground state (4 atoms, 256 k-points, 864-point k-mesh for the density and further k-points of its own for the field's response): 69 s on 4 vCPUs (AMD EPYC).", "pydefect, finite-size charge corrections, 14 runs: 2 to 3 s each on 4 vCPUs (AMD EPYC), summing to 30 s.", "Its runs, timed or not, include those on the perfect crystal, and any on an element, but not those behind its hull of competing phases."]}}